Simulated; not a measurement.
{"formula": "HgSe", "space_group": "F-43m", "property": "the band gap as a Kohn–Sham gap plus an explicit derivative discontinuity", "method": {"name": "the GLLB-SC potential, starting from the crystal as relaxed in r²SCAN+rVV10", "program": "GPAW 26.7.0", "run_in": "GLLB-SC", "in_general": "Kuisma and colleagues' potential (2010) models exact exchange, and jumps when an electron is added. It runs self-consistently on the ground state's structure, in any antiferromagnetic order, without spin–orbit coupling. Against measured gaps (Tran and Blaha's list, 2017), at measured cells, ours err by 0.35 eV without bias for 29 common s–p semiconductors. They average 0.8 eV too high for 19 wide-gap insulators, and 0.9 too low for four copper(I) compounds. GPAW gives the levels and the discontinuity, and our own scripts find the band edges. Any check in JDFTx uses pseudopotentials from an atomic solver of our own, since it can't read GPAW's files."}, "values": {"band_gap_in_GLLB-SC_in_eV": 0, "excess_of_the_least_direct_gap_over_the_band_gap_in_GLLB-SC_in_eV": null}, "structure": {"cell": {"a": 6.144}, "sites": [["Hg", "4a", 0, 0, 0], ["Se", "4c", 0.25, 0.25, 0.25]], "relaxed_in": "r²SCAN+rVV10", "starting_structure": "a measured one from the Crystallography Open Database"}, "notes_on_the_results": {"notes": ["Band gap in GLLB-SC, by GPAW, on the structure that r²SCAN+rVV10 gave: none, or under 0.05 eV, as the valence and conduction bands touch or nearly do. Both edges are at Γ. The bands cross or nearly do, for instance at Γ.", "The Kohn–Sham levels lie 0.00 eV apart, and the derivative discontinuity raises the empty ones by 0.00 eV.", "Band gap in r²SCAN+rVV10 itself, by our DFT code in the ground state: none, or under 0.05 eV, as the valence and conduction bands touch or nearly do. Both edges are at Γ. The bands cross or nearly do, for instance at Γ."]}, "run_times": {"this_calculation": ["GPAW, GLLB-SC ground state and band-edge search (2 atoms, 7×7×7 k-mesh): 32 s on 16 vCPUs (AMD EPYC)."]}}